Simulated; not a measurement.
{"formula": "PdN2O2", "space_group": "R-3m", "property": "spin–orbit splittings at the band edges", "method": {"name": "r²SCAN with spin–orbit coupling", "program": "dft", "known_error": "In our tests on 11 semiconductors with no atom heavier than tellurium, r²SCAN's split-off energies were typically 5% under the measured ones (in Carrier and Wei, arXiv:cond-mat/0403409), while its gaps are usually too narrow, and its spin splittings have had only one test against measurement (Sakano et al., arXiv:1205.3005)."}, "notes": ["The bands, and so the gap, were made self-consistent with spin–orbit coupling, with no atom moved.", "The crystal has an inversion, which with time reversal keeps every level twofold, so no band's spins are split.", "Coordinates of k are in the reciprocal axes of the conventional cell.", "The remaining notes are on the crystal's structure and ground state.", "In our tests on compounds of Rh, Ir, Pd, Pt or Au with oxygen or a halogen, the gap in r²SCAN+rVV10 was typically 30 to 50% narrower than HSE06's, which may itself be too wide."], "values": {"r²SCAN_gap_without_the_coupling_eV": 1.63, "r²SCAN_gap_with_the_coupling_eV": 1.63, "valence_top_at": "near k = (0.08, 0, 0.03)", "conduction_bottom_at": "near k = (0, 0.33, 0.6)", "valence_spin_splitting_meV": 0, "valence_spin_splitting_coefficient_α_eV_Å": 0, "conduction_spin_splitting_meV": 0, "conduction_spin_splitting_coefficient_α_eV_Å": 0}, "structure": {"cell": {"a": 3.072, "c": 24.232}, "sites": [["Pd", "3a", 0, 0, 0], ["N", "6c", 0, 0, 0.4774], ["O", "6c", 0, 0, 0.2939]], "relaxed_in": "r²SCAN+rVV10", "starting_structure": "a calculated one from the Alexandria database"}, "ground_state": {"method": "r²SCAN+rVV10", "program": "dft", "energy_above_hull_meV_per_atom": 71, "magnetic_order": "none"}, "notes_on_the_results": {"notes": ["Without the coupling, neither edge is a threefold level that lies clear of the other bands, so no split-off energy is given."]}, "run_times": {"this_property": ["r²SCAN single point, 2 runs (5 atoms): 4 s (169 k-points) and 6 s (722 k-points) on 4 vCPUs (AMD EPYC).", "r²SCAN single point with band energies, 3 runs (5 atoms, 169 k-points): from 4 s (bands at 33 k-points) to 5 s (bands at 90 k-points) on 4 vCPUs (AMD EPYC), summing to 13 s.", "r²SCAN+SOC single point with band energies (5 atoms, 169 k-points, with a search for the band edges over many further k-points): 6 s on 16 vCPUs (AMD EPYC).", "Together these used 3.1 vCPU-minutes."]}}